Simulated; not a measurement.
{"material": "WSi₂ on ZnTe(001)", "family": "semiconductors under one contact", "design": {"semiconductor": "ZnTe", "face": "(001)", "contact": "WSi2"}, "name": "WSi₂ on ZnTe(001)", "semiconductor": "ZnTe", "semiconductor_face": "(001)", "contact": "WSi2", "contact_structure": "MoSi₂ type", "contact_space_group": "I4/mmm", "spin": "none, so any magnetic order is left out", "terminating_element": null, "segregated_element": null, "method": "Periodic cells of alternating semiconductor and contact, each with two interfaces and its own orientation of the contact, which takes the strain. The learned potential PET-MAD chose each cell's endings and arrangement. Our DFT code then relaxed all but the semiconductor's middle in r²SCAN (PAW, 480 eV). A barrier joins r²SCAN's Fermi level to the bulk's HSE06 band edges through the electrostatic potential in that middle, with spin–orbit coupling in the valence edge. It and the interface energy are means of the cell's two interfaces. The interface energy is against the bulk semiconductor and the strained contact, whose strain energy is the learned potential's, at the chemical potentials given, which are in the middle of any range that is left free, and against the pure element for any added atoms. That with no reservoir has each cell at the potentials that favour it least, of those that the two crystals allow. A relaxation has settled once its forces are under 0.12 eV/Å and the next step promises under 0.03 eV, or once they are under 0.35 eV/Å and two steps have gained under 0.03 eV.", "check_against_measurements": {"summary": "The calculated electron barriers were compared with 84 published values, for cleanly laid metals and a few silicides on 16 semiconductors, and their difference between two semiconductors under one contact was 0.42 eV off (root mean square), or 0.38 eV without two partly finished cases. Diamond, SiC, GaN and ZnO were then set aside, as their barriers had been 0.6 to 1.2 eV off in separate checks of changing the contact, and on the other eleven it was 0.30 eV off, against 0.58 eV for predicting none, with barriers that were 0.16 eV too low on average, and nearly 0.4 eV on ZnS, ZnTe and CdTe. The difference between two contacts on one III–V crystal was worse than predicting none, and so was that between two nitrides or other such compounds on Si or Ge. On Ge, counting a later comparison, six of the seven contacts that were calculated under 0.35 eV measure 0.49 to 0.60. The ordered alloys, InAs, GaSb, AlSb, AlP, BP, BAs, BeTe, CdSe, the polar faces of CdS, compound contacts on any of these but Si and Ge, hole barriers, interface energies and the effect of changing the face are unchecked.", "properties": {"electron barrier": {"bar": "missed, with an error in a change of 0.42 eV, against a bar of 0.40 and 1.50 for predicting no change, once two partly finished cases are counted", "least_change_taken_as_resolved": "0.45 eV"}}, "failed": {"a barrier's change between two contacts on one III–V crystal": "an error in a change of 0.22 eV, against a bar of 0.40 and 0.17 for predicting no change", "a barrier's change between two nitrides or other such compounds on Si or Ge": "an error in a change of 0.36 eV, against a bar of 0.40 and 0.26 for predicting no change"}}, "notes": ["with one cell, the barrier is that of the arrangement found, and another search could give a different one", "every interface is clean and at 0 K; the search lets the outer 3 to 4 Å of each crystal mix, which for a reactive metal can take up most or all of the contact, as that may be only 11 Å thick", "the search is short and can miss the lowest arrangement, and the barriers have no image lowering or band bending", "the k-mesh is shifted to leave out the zone's centre, so states at a band's very edge aren't sampled; a negative barrier means that the Fermi level lies in the band, and its size is rough", "VASP supplied the band edges' small steps from the k-mesh to the true extrema, and the spin–orbit shift"], "caution": "Some of these results are doubtful; see the notes after them.", "electron_barrier_eV": 1.25, "hole_barrier_eV": 0.71, "hse06_band_gap_eV": 1.96, "interface_energy_J_per_m2": 2.44, "interface_energy_with_no_reservoir_J_per_m2": 2.63, "values_are": "means over the cells", "cells_without_a_result": 0, "barrier_standard_error_eV": 0.16, "barrier_standard_error_is": "from the difference between a cell's two interfaces", "chemical_potentials_against_the_elements_eV": {"Zn": -0.57, "Te": -0.57, "W": -0.47, "Si": -0.23}, "cells": [{"contact_face": "(001)", "contact_strains_percent": [0.4, 0.4], "area_angstrom2": 93.5, "formula": "Si72Te40W36Zn36", "electron_barrier_eV": 1.25, "hole_barrier_eV": 0.71, "interface_energy_J_per_m2": 2.44, "rough_electron_barriers_at_the_semiconductors_upper_and_lower_faces_from_the_field_in_its_middle_eV": [1.41, 1.09], "k_mesh": [4, 4, 1], "largest_force_eV_per_angstrom": 0.096, "relaxation_settled": true, "thickest_mixed_layer_angstrom": 0.0, "contact_atoms": 108, "contact_atoms_over_3.6_angstrom_from_the_semiconductors": 87, "structure_from_the_learned_potential": {"lattice_angstrom": [[4.324, 8.647, 0.0], [-8.647, 4.324, 0.0], [0.879, 0.409, 40.386]], "species": ["Si", "Si", "Si", "Si", "Si", "Si", "Si", "Si", "Si", "W", "W", "W", "W", "W", "W", "W", "W", "W", "Si", "Si", "Si", "Si", "Si", "Si", "Si", "Si", "Si", "Zn", "Te", "Te", "Te", "Te", "Te", "Zn", "Zn", "Zn", "Zn", "Zn", "Te", "Te", "Te", "Te", "Te", "Zn", "Zn", "Zn", "Zn", "Zn", "Te", "Te", "Te", "Te", "Te", "Zn", "Zn", "Zn", "Zn", "Zn", "Te", "Te", "Te", "Te", "Te", "Zn", "Zn", "Zn", "Zn", "Zn", "Te", "Te", "Te", "Te", "Te", "Zn", "Zn", "Zn", "Zn", "Zn", "Te", "Te", "Te", "Te", "Te", "Zn", "Zn", "Zn", "Zn", "Zn", "Te", "Te", "Te", "Te", "Te", "Zn", "Zn", "Zn", "Zn", "Te", "Zn", "Te", "Te", "Te", "Te", "Si", "Si", "Si", "Si", "Si", "Si", "Si", "Si", "Si", "W", "W", "W", "W", "W", "W", "W", "W", "W", "Si", "Si", "Si", "Si", "Si", "Si", "Si", "Si", "Si", "Si", "Si", "Si", "Si", "Si", "Si", "Si", "Si", "Si", "W", "W", "W", "W", "W", "W", "W", "W", "W", "Si", "Si", "Si", "Si", "Si", "Si", "Si", "Si", "Si", "Si", "Si", "Si", "Si", "Si", "Si", "Si", "Si", "Si", "W", "W", "W", "W", "W", "W", "W", "W", "W", "Si", "Si", "Si", "Si", "Si", "Si", "Si", "Si", "Si"], "cartesian_positions_angstrom": [[-2.858, 2.791, -14.982], [-5.766, 4.217, -14.98], [0.023, 8.547, -14.975], [-1.428, 5.649, -14.98], [1.477, 4.228, -14.977], [0.028, 1.33, -14.964], [2.888, 7.105, -14.956], [-4.316, 7.113, -14.959], [-2.853, 9.984, -14.955], [-3.612, 4.944, -13.739], [2.182, 9.294, -13.732], [-2.15, 7.797, -13.726], [-0.679, 3.495, -13.722], [-6.471, 6.389, -13.715], [-5.008, 9.274, -13.694], [-3.607, 12.143, -13.687], [-0.687, 10.703, -13.687], [0.717, 6.391, -13.687], [0.016, 8.547, -12.475], [0.068, 1.345, -12.437], [-5.784, 4.2, -12.444], [-2.82, 2.852, -12.439], [-1.483, 5.599, -12.433], [1.497, 4.249, -12.436], [2.828, 7.133, -12.409], [-2.795, 9.954, -12.398], [-4.296, 7.101, -12.389], [-6.061, 6.521, -10.855], [2.227, 8.614, -10.082], [-2.156, 4.284, -10.072], [-2.221, 8.681, -10.031], [-6.375, 4.18, -9.806], [2.036, 4.507, -9.799], [0.022, 8.654, -8.538], [4.238, 8.608, -8.426], [-4.262, 8.704, -8.416], [-4.195, 4.364, -8.357], [-0.129, 4.273, -8.352], [0.04, 10.791, -6.907], [-4.32, 6.532, -6.887], [-4.326, 10.819, -6.858], [-0.005, 2.114, -6.881], [-0.035, 6.506, -6.914], [2.162, 6.486, -5.35], [-2.162, 2.162, -5.35], [-2.162, 6.486, -5.35], [-2.162, 10.809, -5.35], [-6.486, 6.486, -5.35], [2.162, 8.647, -3.822], [-2.162, 4.324, -3.822], [-2.162, 8.647, -3.822], [-6.486, 4.324, -3.822], [-6.486, 8.647, -3.822], [-4.324, 8.647, -2.293], [0.0, 0.0, -2.293], [0.0, 4.324, -2.293], [0.0, 8.647, -2.293], [-4.324, 4.324, -2.293], [-4.324, 10.809, -0.764], [0.0, 2.162, -0.764], [0.0, 6.486, -0.764], [0.0, 10.809, -0.764], [-4.324, 6.486, -0.764], [-2.162, 6.486, 0.764], [-2.162, 10.809, 0.764], [-6.486, 6.486, 0.764], [2.162, 6.486, 0.764], [-2.162, 2.162, 0.764], [-2.162, 8.647, 2.293], [-6.486, 4.324, 2.293], [-6.486, 8.647, 2.293], [2.162, 8.647, 2.293], [-2.162, 4.324, 2.293], [0.0, 4.324, 3.822], [0.0, 8.647, 3.822], [-4.324, 4.324, 3.822], [-4.324, 8.647, 3.822], [-8.647, 4.324, 3.822], [0.0, 6.486, 5.35], [0.0, 10.809, 5.35], [-4.324, 6.486, 5.35], [-4.324, 10.809, 5.35], [0.0, 2.162, 5.35], [-6.516, 6.44, 6.906], [2.166, 6.574, 6.907], [-2.159, 2.06, 6.891], [-2.154, 6.508, 6.811], [-2.164, 10.874, 6.904], [-2.106, 4.36, 8.307], [-2.12, 8.634, 8.354], [2.392, 8.654, 8.489], [2.136, 4.312, 8.375], [-6.624, 4.309, 8.55], [-4.296, 4.418, 9.691], [0.15, 8.628, 9.72], [-4.287, 8.499, 9.813], [-0.038, 4.494, 9.916], [-4.42, 2.236, 11.201], [-2.527, 12.07, 11.276], [-4.669, 10.558, 11.334], [-4.181, 6.384, 11.475], [-0.062, 6.708, 11.541], [0.036, 2.421, 11.558], [-6.958, 3.907, 13.67], [-4.152, 9.733, 13.735], [1.584, 6.756, 13.744], [0.188, 3.814, 13.761], [-5.542, 6.755, 13.768], [-4.173, 2.476, 13.77], [-1.224, 1.118, 13.786], [-2.792, 5.39, 13.794], [-1.222, 8.218, 13.795], [-6.318, 8.938, 15.015], [0.904, 8.949, 15.038], [3.776, 7.543, 15.038], [-0.567, 6.036, 15.059], [-1.993, 10.394, 15.063], [-2.001, 3.201, 15.069], [-3.413, 7.544, 15.067], [-4.865, 4.624, 15.09], [-7.719, 6.049, 15.09], [-7.03, 3.887, 16.292], [1.618, 6.781, 16.292], [-4.158, 9.694, 16.3], [0.178, 3.896, 16.314], [-1.263, 1.039, 16.316], [-1.251, 8.232, 16.316], [-5.573, 6.795, 16.324], [-4.151, 2.457, 16.326], [-2.712, 5.358, 16.331], [-3.424, 7.524, 17.611], [-0.542, 6.066, 17.602], [-6.309, 8.954, 17.599], [-4.874, 4.627, 17.624], [-1.985, 3.189, 17.612], [-7.741, 6.062, 17.615], [-1.99, 10.397, 17.609], [0.901, 8.949, 17.602], [-4.866, 11.841, 17.597], [-5.587, 6.797, 18.921], [-2.707, 5.354, 18.922], [0.178, 3.909, 18.916], [-7.034, 3.907, 18.926], [-4.148, 2.464, 18.923], [-1.267, 1.026, 18.917], [-4.152, 9.68, 18.914], [-1.263, 8.235, 18.916], [1.618, 6.792, 18.907], [-3.425, 7.516, 20.198], [-0.542, 6.072, 20.194], [-6.308, 8.957, 20.196], [-4.868, 4.63, 20.201], [-1.984, 3.188, 20.198], [-7.75, 6.071, 20.199], [-1.986, 10.394, 20.2], [0.898, 8.953, 20.197], [-4.869, 11.837, 20.197], [-5.588, 6.794, 21.53], [-2.705, 5.352, 21.531], [0.178, 3.91, 21.531], [-7.031, 3.908, 21.535], [-4.147, 2.467, 21.534], [-1.265, 1.026, 21.535], [-4.146, 9.678, 21.534], [-1.264, 8.235, 21.534], [1.619, 6.794, 21.53], [-7.75, 6.071, 22.816], [-4.874, 4.628, 22.818], [-1.988, 3.191, 22.816], [-4.872, 11.837, 22.824], [-1.987, 10.396, 22.825], [0.895, 8.954, 22.821], [-6.308, 8.96, 22.817], [-3.43, 7.517, 22.811], [-0.544, 6.072, 22.815], [-5.587, 6.795, 24.106], [-2.714, 5.356, 24.11], [0.184, 3.908, 24.114], [-7.036, 3.906, 24.127], [-4.148, 2.469, 24.122], [-1.261, 1.031, 24.122], [-4.142, 9.678, 24.128], [-1.269, 8.23, 24.121], [1.616, 6.792, 24.122]]}, "structure_relaxed_in_r2scan": {"lattice_angstrom": [[4.324, 8.647, 0.0], [-8.647, 4.324, 0.0], [0.872, 0.419, 40.325]], "species": ["Si", "Si", "Si", "Si", "Si", "Si", "Si", "Si", "Si", "W", "W", "W", "W", "W", "W", "W", "W", "W", "Si", "Si", "Si", "Si", "Si", "Si", "Si", "Si", "Si", "Zn", "Te", "Te", "Te", "Te", "Te", "Zn", "Zn", "Zn", "Zn", "Zn", "Te", "Te", "Te", "Te", "Te", "Zn", "Zn", "Zn", "Zn", "Zn", "Te", "Te", "Te", "Te", "Te", "Zn", "Zn", "Zn", "Zn", "Zn", "Te", "Te", "Te", "Te", "Te", "Zn", "Zn", "Zn", "Zn", "Zn", "Te", "Te", "Te", "Te", "Te", "Zn", "Zn", "Zn", "Zn", "Zn", "Te", "Te", "Te", "Te", "Te", "Zn", "Zn", "Zn", "Zn", "Zn", "Te", "Te", "Te", "Te", "Te", "Zn", "Zn", "Zn", "Zn", "Te", "Zn", "Te", "Te", "Te", "Te", "Si", "Si", "Si", "Si", "Si", "Si", "Si", "Si", "Si", "W", "W", "W", "W", "W", "W", "W", "W", "W", "Si", "Si", "Si", "Si", "Si", "Si", "Si", "Si", "Si", "Si", "Si", "Si", "Si", "Si", "Si", "Si", "Si", "Si", "W", "W", "W", "W", "W", "W", "W", "W", "W", "Si", "Si", "Si", "Si", "Si", "Si", "Si", "Si", "Si", "Si", "Si", "Si", "Si", "Si", "Si", "Si", "Si", "Si", "W", "W", "W", "W", "W", "W", "W", "W", "W", "Si", "Si", "Si", "Si", "Si", "Si", "Si", "Si", "Si"], "cartesian_positions_angstrom": [[-2.86, 2.849, -14.944], [-5.799, 4.247, -14.948], [-0.003, 8.584, -14.916], [-1.468, 5.668, -14.947], [1.473, 4.278, -14.949], [0.013, 1.355, -14.909], [2.842, 7.156, -14.935], [-4.336, 7.165, -14.912], [-2.839, 10.009, -14.934], [-3.651, 4.993, -13.678], [2.166, 9.338, -13.696], [-2.172, 7.815, -13.694], [-0.683, 3.523, -13.67], [-6.481, 6.437, -13.684], [-5.002, 9.351, -13.648], [-3.633, 12.147, -13.634], [-0.685, 10.753, -13.638], [0.678, 6.404, -13.637], [-0.008, 8.58, -12.39], [0.099, 1.367, -12.323], [-5.869, 4.244, -12.416], [-2.799, 2.93, -12.404], [-1.537, 5.588, -12.4], [1.561, 4.296, -12.415], [2.76, 7.205, -12.4], [-2.76, 9.95, -12.386], [-4.405, 7.161, -12.324], [-6.43, 6.46, -10.901], [2.188, 8.593, -10.108], [-2.154, 4.31, -10.033], [-2.198, 8.69, -10.07], [-6.375, 4.104, -9.776], [2.062, 4.5, -9.776], [0.011, 8.654, -8.507], [4.232, 8.603, -8.452], [-4.248, 8.696, -8.437], [-4.203, 4.374, -8.343], [-0.115, 4.274, -8.339], [0.041, 10.793, -6.893], [-4.313, 6.537, -6.881], [-4.326, 10.814, -6.862], [-0.011, 2.107, -6.882], [-0.035, 6.504, -6.898], [2.162, 6.486, -5.35], [-2.162, 2.162, -5.35], [-2.162, 6.486, -5.35], [-2.162, 10.809, -5.35], [-6.486, 6.486, -5.35], [2.162, 8.647, -3.822], [-2.162, 4.324, -3.822], [-2.162, 8.647, -3.822], [-6.486, 4.324, -3.822], [-6.486, 8.647, -3.822], [-4.324, 8.647, -2.293], [0.0, 0.0, -2.293], [0.0, 4.324, -2.293], [0.0, 8.647, -2.293], [-4.324, 4.324, -2.293], [-4.324, 10.809, -0.764], [0.0, 2.162, -0.764], [0.0, 6.486, -0.764], [0.0, 10.809, -0.764], [-4.324, 6.486, -0.764], [-2.162, 6.486, 0.764], [-2.162, 10.809, 0.764], [-6.486, 6.486, 0.764], [2.162, 6.486, 0.764], [-2.162, 2.162, 0.764], [-2.162, 8.647, 2.293], [-6.486, 4.324, 2.293], [-6.486, 8.647, 2.293], [2.162, 8.647, 2.293], [-2.162, 4.324, 2.293], [0.0, 4.324, 3.822], [0.0, 8.647, 3.822], [-4.324, 4.324, 3.822], [-4.324, 8.647, 3.822], [-8.647, 4.324, 3.822], [0.0, 6.486, 5.35], [0.0, 10.809, 5.35], [-4.324, 6.486, 5.35], [-4.324, 10.809, 5.35], [0.0, 2.162, 5.35], [-6.511, 6.436, 6.897], [2.162, 6.576, 6.917], [-2.168, 2.034, 6.895], [-2.153, 6.489, 6.817], [-2.159, 10.866, 6.904], [-2.069, 4.336, 8.323], [-2.106, 8.62, 8.343], [2.377, 8.646, 8.505], [2.165, 4.292, 8.373], [-6.589, 4.311, 8.524], [-4.264, 4.388, 9.679], [0.13, 8.575, 9.753], [-4.253, 8.505, 9.813], [0.022, 4.407, 9.924], [-4.452, 2.217, 11.195], [-2.542, 12.127, 11.271], [-4.659, 10.588, 11.287], [-4.225, 6.395, 11.437], [-0.008, 6.599, 11.532], [0.052, 2.286, 11.616], [-7.016, 3.899, 13.683], [-4.255, 9.836, 13.695], [1.538, 6.761, 13.721], [0.176, 3.826, 13.746], [-5.525, 6.812, 13.749], [-4.22, 2.472, 13.748], [-1.258, 1.228, 13.766], [-2.846, 5.477, 13.785], [-1.213, 8.297, 13.783], [-6.34, 8.96, 14.947], [0.923, 9.038, 14.973], [3.714, 7.592, 15.007], [-0.562, 6.095, 15.035], [-2.048, 10.412, 15.041], [-2.019, 3.312, 15.022], [-3.446, 7.614, 15.039], [-4.915, 4.634, 15.042], [-7.751, 6.085, 15.044], [-7.079, 3.917, 16.279], [1.586, 6.816, 16.279], [-4.2, 9.77, 16.288], [0.15, 3.938, 16.299], [-1.276, 1.124, 16.299], [-1.259, 8.265, 16.287], [-5.589, 6.833, 16.298], [-4.189, 2.497, 16.301], [-2.762, 5.434, 16.305], [-3.45, 7.574, 17.599], [-0.567, 6.118, 17.59], [-6.337, 8.997, 17.594], [-4.904, 4.671, 17.606], [-2.017, 3.246, 17.604], [-7.767, 6.11, 17.602], [-2.017, 10.437, 17.6], [0.881, 9.004, 17.593], [-4.903, 11.896, 17.592], [-5.617, 6.844, 18.89], [-2.732, 5.402, 18.887], [0.153, 3.957, 18.885], [-7.059, 3.956, 18.892], [-4.168, 2.512, 18.892], [-1.293, 1.072, 18.887], [-4.18, 9.723, 18.886], [-1.288, 8.285, 18.883], [1.594, 6.842, 18.878], [-3.451, 7.565, 20.17], [-0.57, 6.12, 20.168], [-6.335, 9.004, 20.17], [-4.897, 4.676, 20.17], [-2.012, 3.237, 20.173], [-7.777, 6.118, 20.173], [-2.012, 10.44, 20.171], [0.873, 8.999, 20.173], [-4.896, 11.885, 20.171], [-5.614, 6.839, 21.511], [-2.733, 5.401, 21.511], [0.152, 3.955, 21.512], [-7.058, 3.955, 21.512], [-4.174, 2.514, 21.512], [-1.291, 1.076, 21.515], [-4.173, 9.724, 21.511], [-1.29, 8.28, 21.513], [1.591, 6.842, 21.51], [-7.776, 6.115, 22.788], [-4.894, 4.673, 22.785], [-2.013, 3.239, 22.79], [-4.894, 11.88, 22.794], [-2.013, 10.446, 22.792], [0.87, 9.0, 22.794], [-6.336, 9.008, 22.784], [-3.451, 7.565, 22.786], [-0.568, 6.118, 22.787], [-5.614, 6.841, 24.071], [-2.744, 5.409, 24.079], [0.161, 3.947, 24.081], [-7.064, 3.95, 24.09], [-4.17, 2.514, 24.086], [-1.289, 1.08, 24.096], [-4.163, 9.729, 24.087], [-1.294, 8.273, 24.094], [1.587, 6.842, 24.086]]}}], "notes_on_the_results": {"notes": ["in cell 1 the two interfaces together are rich in the semiconductor's anions, as the search could choose among a face's endings and add atoms; a real contact with fewer to draw on could have another barrier", "the search could add or remove atoms at the chemical potentials given, as if from a reservoir, and the interface energy includes what that gained; had the two crystals been their only source, with pure elements left over, the same cells would give 2.63 J/m², or less if those elements reacted in turn", "the calculated gap is 0.2 to 0.4 eV narrower than the measured one"]}, "run_times": ["structure search with the learned potential PET-MAD, 5 runs (68 to 196 atoms): 422 to 1,880 s each on 16 vCPUs (AMD EPYC, Intel Xeon).", "r²SCAN relaxation in our DFT code (184 atoms): 587 s on 16 vCPUs (AMD EPYC).", "r²SCAN single point in our DFT code (184 atoms): 787 s on 60 vCPUs (AMD EPYC)."]}